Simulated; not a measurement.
{"formula": "TiPd9Zn2", "space_group": "P4/mmm", "property": "optical response and colour of a metal", "method": {"name": "r²SCAN", "program": "dft", "known_error": "In our tests on 21 metals, its reflectance near 633 nm missed the measured one by 4 percentage points in the median, but by 19 to 28 in copper, TiN and AuAl₂, and in an earlier test by 38 in VN."}, "notes": ["The spectrum is that of independent particles, without local fields or spin–orbit coupling. The free electrons' damping isn't calculated, but taken as 0.1 eV. The transitions between bands are smeared by 0.1 eV, and their lifetimes, which would smooth peaks and dips, are left out.", "A reflectance is a flat surface's at normal incidence, and the colour is that of its mirror reflection in daylight. They and ε are means over polarisations. The film is free-standing and has that mean ε, and the sunlight is AM1.5G. The sphere is far smaller than the wavelength, and a value for a range is a mean over photon energy. The dip is the lowest clear local minimum from 390 to 750 nm, and its place is only rough.", "The lowest plasmon is taken as the first energy at which ε₁ rises through zero with an ε₂ under 2, or under 5 if that zero is sharp."], "values": {"unscreened_plasma_energy_of_free_electrons_eV": 4.32, "least_unscreened_plasma_energy_over_polarisations_eV": 3.17, "polarisation_of_plasmon_and_onset": "across c", "lowest_plasmon_eV": null, "interband_onset_eV": null, "reflectance_percent": {"450 nm": 58, "550 nm": 69, "633 nm": 68, "650 nm": 67}, "permittivity_at_633_nm": {"ε1": -9.0, "ε2": 38}, "dip_in_reflectance": {"wavelength_nm": 460, "reflectance_percent": 58}, "interband_ε2": {"0.5 eV": 80, "0.75 eV": 52, "1 eV": 29, "1.25 eV": 28, "1.5 eV": 32, "2 eV": 36, "3 eV": 15, "5 eV": 5.4}, "plasmonic_quality_−ε1/ε2_at_633_nm": 0.24, "colour_CIELAB": {"L*": 86, "a*": -3, "b*": 8, "C*": 8}, "sunlight_absorbed_by_an_opaque_piece_percent": 35, "daylight_through_a_10_nm_film_percent": 15, "width_of_hyperbolic_range_eV": 0.0, "absorption_of_a_small_sphere_in_water_um2_per_um3": {"400 to 700 nm": 12, "700 to 1350 nm": 4.1}, "mean_interband_ε2_from_800_to_2500_nm": 40}, "structure": {"cell": {"a": 3.878, "c": 11.661}, "sites": [["Ti", "1a", 0, 0, 0], ["Pd", "1c", 0.5, 0.5, 0], ["Pd", "2e", 0, 0.5, 0.5], ["Pd", "2h", 0.5, 0.5, 0.3311], ["Pd", "4i", 0, 0.5, 0.1648], ["Zn", "2g", 0, 0, 0.3377]], "relaxed_in": "r²SCAN", "starting_structure": "a calculated one from the Alexandria database"}, "ground_state": {"method": "r²SCAN", "program": "dft", "energy_above_hull_meV_per_atom": 38, "magnetic_order": "none"}, "notes_on_the_results": {"notes": ["The free electrons' plasma energy is 4.32 eV (4.8 across c and 3.2 along c). The plasmon is given for light polarised across c, where the crystal conducts best. That polarisation's ε₁ first rises through zero at 1.16 eV, but with an ε₂ of 28 that is too damped to count as a plasmon. That polarisation has no plasmon up to 24 eV.", "Up to 8 eV, the mean ε₂ of the transitions between bands has a local peak of 42 at 1.8 eV. For light polarised across c, the ε₂ of the transitions between bands is already over 1 at 0.3 eV, the lowest energy that is looked at, so no onset is given.", "The absorption of a small sphere of it in water has no strong, clear peak between 0.5 and 5 eV, but rises to 98 μm² per μm³ by 5 eV. The sphere's plasmon needs ε₁ near −3.5 and a small ε₂."]}, "run_times": {"this_property": ["r²SCAN single point with independent-particle optics (12 atoms, 384 k-points, 192-point k-mesh for the optics, 205 bands, k·p interpolation between the k-points): 3.2 min on 4 vCPUs (AMD EPYC)."]}}